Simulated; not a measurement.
{"formula": "SrIn6Sn4", "space_group": "P-6m2", "property": "plasma frequency and Fermi velocity", "method": {"name": "r²SCAN", "program": "The DFT code and BoltzTraP2 26.3.1", "known_error": "In our tests on 28 metals, its plasma frequencies missed the measured ones by 13% in the median and were mostly too high, most of all in the magnets Fe and FeSn, at 1.7 and 2.6 times the measured."}, "notes": ["BoltzTraP2 interpolated the bands from 154 irreducible k-points. The sums over the Fermi surface are at 300 K, without spin–orbit coupling. The plasma frequency is Drude's, unscreened. All electrons are taken to have one mean free path λ, which isn't calculated. Correlations that make electrons heavier are left out.", "The remaining notes are on the crystal's structure and ground state.", "r²SCAN puts grey tin, the reference for Sn, about 0.1 eV per atom too far below white tin, the metal (against the real difference in Mehl et al., arXiv:2010.07168). So a metal's formation energy can be about 0.1 eV too high for each Sn atom, as our fit to measured intermetallics also finds, with a wide scatter. That changes its energy above the hull only where elemental Sn is a competing phase."], "structure": {"cell": {"a": 9.289, "c": 4.288}, "sites": [["Sr", "1a", 0, 0, 0], ["In", "3j", 0.5388, 0.4612, 0], ["In", "3k", 0.1934, 0.8066, 0.5], ["Sn", "1c", "1/3", "2/3", 0], ["Sn", "3k", 0.8158, 0.1842, 0.5]], "relaxed_in": "r²SCAN", "starting_structure": "a calculated one from the Alexandria database"}, "values": {"plasma_frequency_eV": 4.38, "rms_fermi_velocity_1e5_m_per_s": 6.64, "resistivity_times_mean_free_path_1e-16_ohm_m2": 19.0, "lowest_plasma_frequency_eV": 4.11, "highest_plasma_frequency_eV": 4.87, "resistivity_times_mean_free_path_along_best_axis_1e-16_ohm_m2": 15.5, "resistivity_times_mean_free_path_along_worst_axis_1e-16_ohm_m2": 21.5}, "ground_state": {"method": "r²SCAN", "program": "dft", "energy_above_hull_meV_per_atom": 122, "magnetic_order": "none"}, "notes_on_the_results": {"notes": ["The plasma frequency is 4.11 eV in the ab plane and 4.87 along c, with a root mean square of 4.38. On their own k-mesh, these sums have 0.48 states per eV and atom at the Fermi level.", "The resistivity times λ is 21.5 × 10⁻¹⁶ Ω m² in the ab plane and 15.5 along c, with a harmonic mean of 19.0."]}, "run_times": {"this_property": ["r²SCAN single point with band energies (11 atoms, 225 k-points, bands at 30 k-points): 36 s on 4 vCPUs (Intel Xeon).", "r²SCAN single point with band energies, 4 runs (11 atoms, 225 k-points): from 16 s (bands at 64 k-points) to 60 s (bands at 320 k-points) on 16 vCPUs (Intel Xeon), summing to 2.7 min.", "BoltzTraP2, band interpolation and Boltzmann transport, 3 runs (11 atoms, 7 bands): from 4 s (30 irreducible k-points) to 7 s (154 irreducible k-points) on 4 vCPUs (Intel Xeon), summing to 17 s.", "Together these used 46 vCPU-minutes."]}}